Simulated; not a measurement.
{"formula": "SrZnF6", "space_group": "P-1", "property": "band gap", "method": {"name": "HSE06, without phonons or spin–orbit coupling", "program": "our DFT code", "known_error": "We have no test on such magnets, and in our tests on 44 magnetic insulators of 3d metals HSE06 missed the measured gap by 0.7 eV on average."}, "notes": ["The least direct gap is taken within one spin.", "Coordinates of k are in the reciprocal axes of the conventional cell.", "The remaining notes are on the crystal's structure and ground state.", "r²SCAN can choose the wrong magnetic order, or give one to a crystal that really has none."], "caution": "The crystal's structure or ground state is in some doubt; see the notes after the results.", "values": {"band_gap_eV": 2.21, "gap_type": "indirect", "valence_top_at": "zone-boundary point k = (0, 0, 0.5)", "conduction_bottom_at": "zone-boundary point k = (0.5, 0, −0.5)", "least_direct_gap_eV": 2.34, "least_direct_gap_at": "zone-boundary point k = (0.5, 0, −0.5)", "sizes_of_the_largest_moments_within_atomic_spheres_μB": {"F": 0.48}}, "structure": {"cell": {"a": 4.292, "b": 4.851, "c": 5.162, "alpha": 79.33, "beta": 91.16, "gamma": 82.56}, "sites": [["Sr", "1a", 0, 0, 0], ["Zn", "1h", 0.5, 0.5, 0.5], ["F", "2i", 0.1321, 0.7353, 0.6228], ["F", "2i", 0.2133, 0.4367, 0.1971], ["F", "2i", 0.4618, 0.1652, 0.7553]], "relaxed_in": "r²SCAN", "starting_structure": "a calculated one from the Alexandria database"}, "ground_state": {"method": "r²SCAN", "program": "our DFT code", "energy_above_hull_meV_per_atom": 93, "band_gap_eV": 0.47, "magnetic_order": "ferromagnetic", "kind_of_order_is_decided_in_this_method": false}, "repeats": [{"of": "relaxation and ground state", "report": ["VASP relaxed SrZnF₆ again in r²SCAN, from our DFT code's structure but with its own starting spins, with VASP's own PAW files and energies of the elements. Our DFT code's values are in brackets.", "It has space group P-1, with a = 4.281 Å (4.292 Å), b = 4.859 Å (4.851 Å), c = 5.173 Å (5.162 Å), α = 79.32° (79.33°), β = 91.07° (91.16°), γ = 82.47° (82.56°), and no atom shifted by more than 0.010 Å within the cell.", "Formation energy: −2.493 eV per atom (−2.481).", "Volume: 13.09 Å³ per atom (13.08).", "Gap in HSE06: 2.28 eV (2.21).", "Gap in r²SCAN: 0.53 eV (0.47).", "Net moment: 2.00 μB per formula unit (2.00).", "Largest site moment: 0.45 μB (0.45).", "Magnetism: undecided, since the lowest states are too close to rank with confidence. One has opposed spins and no net moment, and the results here are for another, which is ferromagnetic, with a net moment of 2.00 μB per formula unit (μ₀M = 0.223 T). The moments within atomic spheres, whose radii are about 0.4 of each atom's shortest bond and so grow with it, are Zn 0.06, F1 0.44, F2 0.45, F3 0.07 μB.", "This is the lowest state found from 33 collinear starts. On the structure relaxed from parallel spins, rougher runs with fewer k-points give the states these energies in meV per magnetic atom, by the share of pairs that are opposed: none of F2–F2 at 2.64 Å, all of F1–F1 at 2.72 Å and none of F1–F2 at 2.86 Å, −4.1; all of F2–F2 at 2.64 Å, none of F1–F1 at 2.72 Å and none of F1–F2 at 2.86 Å, −4.1; all of F2–F2 at 2.64 Å, none of F1–F1 at 2.72 Å and all of F1–F2 at 2.86 Å, −3.9; parallel, 0. The differences below zero are too small for those runs to tell, and the lowest had no final run. The gap depends on the order: in r²SCAN and on the same k-points, the other state, with opposed spins and no net moment, has a gap that is 0.30 eV wider. The list leaves out further states, from −3.0 up. The atoms that count as magnetic here are 2/3 of the F.", "For the gap, VASP ran HSE06 on a coarse k-mesh. Its gap is corrected by the change in our DFT code's from that mesh to the ground state's, which is under 0.01 eV."], "run_times": {"this_calculation": ["The learned potential PET-OMat, finite-difference Hessian to precondition DFT's relaxation, 3 runs: from 9 s to 12 s (both of those: 16 atoms) on 4 vCPUs (Intel Xeon), summing to 32 s.", "Our DFT code, HSE06 single point with band energies (8 atoms, 24 k-points, bands at 2 k-points, spin-polarised): 11 s on 16 vCPUs (AMD EPYC)."]}}, {"of": "a hybrid functional", "report": ["VASP repeated HSE06 on the ground state's structure, at the same band edges, and found a gap of 2.22 eV. It ran on a coarse k-mesh. Its gap is corrected by the change in our DFT code's from that mesh to a finer one, which is under 0.01 eV and is included in that figure.", "Moments in HSE06: F1 0.46 (0.44 before), F2 0.48 (0.45 before) μB, with a net moment of 2.00 μB per formula unit."], "run_times": {"this_calculation": ["Our DFT code, HSE06 single point with band energies (8 atoms, 24 k-points, bands at 2 k-points, spin-polarised): 11 s on 16 vCPUs (AMD EPYC)."]}}], "notes_on_the_results": {"notes": ["Both edges belong to the minority spin.", "The remaining notes are on the crystal's structure and ground state.", "Started from a learned potential's guess instead, DFT relaxes the crystal into another form, with space group R-3 and 12.29 Å³ per atom, which is 6 meV per atom lower, and which the energy above the hull doesn't count.", "The magnetic order is undecided, since the lowest states are too close to rank with confidence.", "The gap depends on the order: in r²SCAN and on the same k-points, another state, with opposed spins and no net moment, has a gap that is 0.27 eV wider."]}, "run_times": {"this_property": ["Our DFT code, HSE06 single point with band energies (8 atoms, 75 k-points, bands at 9 k-points, spin-polarised): 19 s on 16 vCPUs (AMD EPYC)."]}}